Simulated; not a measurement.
{"formula": "LaTiNbGe2", "space_group": "I-4m2", "property": "relaxed structure and formation energy", "method": {"name": "r²SCAN", "program": "dft", "known_error": "On alloys and other crystals with few anions or none in our tests, it missed measured formation enthalpies by 0.05 eV per atom and volumes by 1.5% on average. Its competing phases and elements may have used any of our builds. Put on one zero, their energies agreed within 0.13 meV per atom in nine of ten, but about one magnetic run in fifty ended in another state."}, "notes": ["A learned potential took the relaxation's first steps, and DFT finished it. No distortion of lower symmetry was looked for, except any that an order of spins or orbitals brings, so the crystal may be unstable against one.", "The hull is built from a list of measured and predicted phases of these elements, in the same method. Most of those were relaxed by a learned potential and then loosely by DFT, which in a few left the potential's cell as it was.", "In our tests the cohesive energies of 22 transition metals missed by 0.4 eV per atom on average, and a compound carries its elements' errors in proportion.", "The states at the Fermi level are averaged over about 0.1 eV.", "Our list of phases has no other structure of this formula, so none was compared."], "caution": "Some of these results are doubtful; see the notes after them.", "structure": {"cell": {"a": 4.134, "c": 12.152}, "sites": [["La", "2a", 0, 0, 0], ["Ti", "2c", 0, 0.5, 0.25], ["Nb", "2d", 0, 0.5, 0.75], ["Ge", "4e", 0, 0, 0.3901]], "relaxed_in": "r²SCAN", "before_relaxation": {"source": "a calculated one from the Alexandria database", "space_group": "I-4m2", "cell": {"a": 4.133, "c": 12.207}, "sites": [["La", "2a", 0, 0, 0], ["Ti", "2c", 0, 0.5, 0.25], ["Nb", "2d", 0, 0.5, 0.75], ["Ge", "4e", 0, 0, 0.3909]]}}, "values": {"formation_energy_eV_per_atom": -0.709, "energy_above_hull_meV_per_atom": 69, "cohesive_energy_eV_per_atom": 5.27, "band_gap_eV": 0.0, "states_at_fermi_level_per_eV_per_atom": 0.57, "unenhanced_sommerfeld_coefficient_mJ_per_K2_per_mol_of_atoms": 1.34, "density_g_per_cm3": 6.79, "volume_Å3_per_atom": 20.77, "magnetic_order": "antiferromagnetic", "kind_of_order_is_decided_in_this_method": true, "net_moment_μB_per_formula_unit": 0.0, "dimensions_of_bonding": 3, "is_polar": false, "nearest_neighbours_Å": {"Ge–Ge": 2.67, "Nb–Ge": 2.68, "Ti–Ge": 2.68, "La–Ge": 3.21}, "neighbours": {"La": "8 Ge at 3.21 Å, 4 Ti at 3.67 Å and 4 Nb at 3.67 Å", "Ti": "4 Ge at 2.68 Å, 4 Nb at 2.92 Å and 4 La at 3.67 Å", "Nb": "4 Ge at 2.68 Å, 4 Ti at 2.92 Å and 4 La at 3.67 Å", "Ge": "1 Ge at 2.67 Å, 2 Ti at 2.68 Å, 2 Nb at 2.68 Å and 4 La at 3.21 Å"}, "lowest_mixture_of_other_formulas": [{"formula": "Ti3Nb7Ge6", "space_group": "Cm", "share_of_atoms": 0.457, "formation_energy_eV_per_atom": -0.641, "structure_is_from": "our own calculations"}, {"formula": "La4Ge3", "space_group": "I-43d", "share_of_atoms": 0.28, "formation_energy_eV_per_atom": -0.974, "structure_is_by_analogy": true}, {"formula": "Ti5Ge3", "space_group": "P6_3/mcm", "share_of_atoms": 0.183, "formation_energy_eV_per_atom": -0.75, "structure_is_from": "the Materials Project"}, {"formula": "LaGe", "space_group": "Cmcm", "share_of_atoms": 0.08, "formation_energy_eV_per_atom": -0.942, "structure_is_from": "the Materials Project"}], "energy_above_that_mixture_meV_per_atom": 69}, "notes_on_the_results": {"notes": ["The formation energy is relative to double hcp La, ω-Ti (lower in r²SCAN than its usual form), bcc Nb and diamond Ge.", "Only some starts reach its moments, and DFT often gives such a metal moments that the real one lacks, so this one's may not be real.", "In its magnetic order, a distortion strains the crystal by up to 0.4%, which is averaged out in the structure that is given."]}, "run_times": {"relaxation_and_ground_state": ["The learned potential PET-MAD, first guess at the structure, which DFT may not use (5 atoms): 17 s on 4 vCPUs (AMD EPYC).", "r²SCAN single point, 10 runs: from 6 s (5 atoms, 288 k-points, light settings) to 27 s (10 atoms, 144 k-points, spin-polarised, light settings) on 4 vCPUs (AMD EPYC), summing to 2.2 min.", "r²SCAN single point, 2 runs (10 atoms, spin-polarised): 17 s (144 k-points, light settings) and 39 s (576 k-points) on 16 vCPUs (AMD EPYC).", "r²SCAN relaxation, 2 runs (5 atoms, 400 k-points): 14 s (4 steps) and 16 s (6 steps) on 4 vCPUs (AMD EPYC).", "r²SCAN relaxation (10 atoms, 576 k-points, spin-polarised, 5 steps): 79 s on 16 vCPUs (AMD EPYC).", "r²SCAN single point with band energies (10 atoms, 576 k-points, bands at 282 k-points, spin-polarised): 63 s on 16 vCPUs (AMD EPYC).", "Together these used 65 vCPU-minutes."]}}